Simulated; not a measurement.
{"formula": "Bi2MnRuO8", "space_group": "Cmmm", "property": "altermagnetism and spin splitting", "method": {"name": "r²SCAN+U (U = 1.7 eV on Mn)", "program": "dft", "known_error": "Its classing of a given order agreed with a second analysis for all 137 antiferromagnets in our tests, so it is as sure as the calculated order and structure."}, "notes": ["These values belong to the calculated collinear order, which may well not be the real one, and another order would have others.", "The values leave out spin–orbit coupling.", "The remaining notes are on the crystal's structure and ground state.", "The magnetic orders were compared without spin–orbit coupling, which is strong on Ru, and can change which is lowest.", "r²SCAN+U can choose the wrong magnetic order, or give one to a crystal that really has none."], "caution": "The crystal's structure or ground state is in some doubt; see the notes after the results.", "structure": {"cell": {"a": 6.654, "b": 6.71, "c": 6.709}, "sites": [["Bi", "4k", 0, 0, 0.2491], ["Mn", "2b", 0.5, 0, 0], ["Ru", "2c", 0.5, 0, 0.5], ["O", "4g", 0.2081, 0, 0], ["O", "4h", 0.2103, 0, 0.5], ["O", "8n", 0, 0.3193, 0.2618]], "relaxed_in": "r²SCAN+U (U = 1.7 eV on Mn)", "starting_structure": "a calculated one from the Alexandria database"}, "values": {"is_altermagnet": false, "largest_spin_moment_within_a_sphere_μB": 3.56}, "ground_state": {"method": "r²SCAN+U", "program": "dft", "energy_above_hull_meV_per_atom": 141, "magnetic_order": "antiferromagnetic", "kind_of_order_is_decided_in_this_method": false}, "notes_on_the_results": {"notes": ["In the calculated order, spins are parallel out to 3.35 Å, and opposed in all of the Mn–Mn pairs at 4.73 Å and in all of the Ru–Ru pairs at 4.73 Å. The real crystal's pattern can be another.", "It isn't an altermagnet, since a translation takes one spin's atoms to the other's, which makes the two spins' bands the same at every k-point. None of the orders that were searched is one.", "The remaining notes are on the crystal's structure and ground state.", "The crystal comes out as a metal with its U, which suits insulators: a U favours moments, and an order of charges or orbitals that would open a gap can be missed."]}}